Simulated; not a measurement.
{"title": "On α-AlF₃(11-20), HCl hands one Cl to one Al atom, and leaves with one of the surface's halogen atoms", "sort": "barrier of a ligand exchange", "process": "A model of a step in thermal atomic layer etching. Materials and reagents are varied systematically, so this pair needn't be a known or workable etch.", "equation": "F* + HCl → Cl* + HF", "notation": "A star marks what is bound to the surface. Each gas is the one written molecule, though some would condense or form dimers, as those of Al and Ga do strongly.", "surface": "α-AlF₃(11-20). The reacting atom is one of the top Al atoms, chosen for its low coordination. It starts with 5 F as neighbours, of which 1 F is terminal. Only paths that hand the ligand to that atom were searched.", "series": [{"series": "On fluorides and fluorinated surfaces, HCl hands one Cl to a metal atom, and leaves with one of the surface's halogen atoms", "what_changes": "the surface", "here": "α-AlF₃(11-20)"}, {"series": "On surfaces of AlF₃, HCl hands one Cl to a metal atom, and leaves with one of the surface's halogen atoms", "what_changes": "the face or the site", "here": "α-AlF₃(11-20)"}, {"series": "On α-AlF₃(11-20), a reagent hands one Cl to one Al atom, and leaves with one of the surface's halogen atoms", "what_changes": "the reagent", "here": "HCl"}, {"series": "On α-AlF₃(11-20), HL hands one L to one Al atom, and leaves with one of the surface's halogen atoms", "what_changes": "the ligand L", "here": "Cl"}], "method": {"slab": "The slab was cut from the crystal, at r²SCAN+rVV10's lattice, as a stoichiometric and nonpolar one whose ending the learned potential PET-MAD chose. Both its sides were relaxed in r²SCAN+rVV10 before its lowest atoms were held. For this record DFT relaxed all but the 20 held atoms of the slab's 128 (Al₃₂F₉₆), in a periodic cell of 11.85 by 12.49 Å at 69° (1.39 nm²) that is 22.5 Å high.", "dft": "Plane-wave PAW DFT, with a cutoff of 570 eV (around which the plane waves fade out), the Γ point alone, Gaussian smearing of 0.02 eV and a dipole correction. Each gas is one molecule in a box, at the same cutoff. Structures were converged on r²SCAN+rVV10's own forces, to 0.03 eV/Å unless a doubt says otherwise, by our optimiser, in which a learned potential only chooses the next point. Each energy is then a single point with a search for lower electronic states, magnetic ones included. The values in HSE06-D3(BJ), rev-vdW-DF2, RPBE and ωB97M-V are such single points on r²SCAN+rVV10's structures, and not those methods' own minima or saddles. RPBE has no dispersion term, so can put a state that dispersion binds, as it does a large adsorbed molecule, far too high.", "search": "Paths were searched with the potential PET-MAD (PET-MAD-S 1.6, learned from r²SCAN without spin), with D3(BJ) added. From 15 choices of reacting atoms it relaxed 254 poses with the bonds half made, tried to climb from 30 of them to saddles, and drove the bonds from 20 other starts, and found 22 paths, repeats included. The choices were of these sorts: H goes to a terminal F of the same Al atom; H goes to a terminal F that isn't bonded to that Al atom; H goes to a bridging F of the same Al atom; H goes to a bridging F that isn't bonded to that Al atom. 2 of the lowest paths were then tried in DFT. The record gives one that runs downhill from the gas if there is one, and otherwise the lowest, preferring those without side reactions. Each saddle has a negative curvature in DFT, and was followed down on both sides. A lower path, or another reaction altogether, may exist. Any barrier between the gas and the path's start wasn't searched for in DFT. Where a path's products lie above its saddle, it was ranked mostly by their energy in the potential. The potential also searched for deeper bound states, from about 30 starts in which the ligand had already passed. In r²SCAN+rVV10, none had a rise to the products over 0.1 eV above the path's largest.", "zero_point_terms": "They are harmonic, from the vibrations of 8 atoms at and around the reacting bonds, with all the others held.", "warnings": "The optimiser's points go through the program's interface for dynamics, which can warn of a trajectory's energy whenever the search jumps to an unrelated structure. A real change of electronic state at a given structure shows against its single point, and is then listed as a doubt."}, "known_errors": ["This sort missed our check against the temperatures at which chlorosilanes begin to exchange Cl for F on fluoride powders, which tests only an order. Over 14 cases, the path's highest point over the free reagent in r²SCAN+rVV10 put 16 of 22 like pairs (73%) in the measured order, where the mark was 75% and chance gives 50%. No other reagent or sort of surface was tested. Si(CH₃)₄, which doesn't react, lay above SiCl₄ on 5 of the 5 fluorides that have both values, where the mark was 5 of 6. No single step's measured barrier was found.", "A search with twice the effort and another seed led DFT to a highest saddle or a product over 0.1 eV lower in 8 of 28 repeated cases (by up to 1.19 eV), and to another sort of outcome in 3. On bare oxides alone, it found a lower one in 4 of 7. A finer k-mesh changed 14 cases' energies by 0.003 eV on average (0.4% of their mean size), and by at most 0.01.", "Molecules and crystals passed our check of the changes between like cases, against measured or tabulated enthalpies, which include the vibrations that these energies lack. r²SCAN+rVV10's mean errors, with their shares of the enthalpies' mean size, were 0.17 eV (5%) for 19 sublimations of halides, 0.10 eV (9%) for 13 gaseous dimers and adducts, 0.31 eV (33%) for 9 gas reactions that each exchange two to four F for Cl (half of it from InF₃ alone) and 0.33 eV (35%) for 4 reactions that form gaseous acetylacetonates. In the first two groups its values mostly lie above the enthalpies. On r²SCAN+rVV10's structures the four shares were 4, 8, 50 and 52% in HSE06-D3(BJ); 11, 10, 39 and 46% in rev-vdW-DF2; 43, 42, 41 and 53% in RPBE; 4, 5, 35 and 24% in ωB97M-V.", "Energies are electronic ones, extrapolated to no smearing, with no zero-point, thermal or entropy terms and no spin–orbit coupling. They hold for this slab and coverage, and the slab's size wasn't varied for this case."], "reacting_bonds": {"site_and_mechanism": "H goes to a terminal F of the same Al atom", "bonds_to_form": ["Cl130–Al32", "H129–F117"], "bonds_to_break": ["H129–Cl130"], "bonds_free_to_break_or_stay": ["F117–Al32"]}, "outcome": "One saddle was found on the path. The step's largest rise is from the path's end to the products apart.", "values": [{"quantity": "barrier", "definition": "The energy of the saddle less that of the adsorbed complex. The path itself starts 0.20 eV above the latter, and no barrier between those two was calculated.", "eV": {"r²SCAN+rVV10": 0.46, "HSE06-D3(BJ)": 0.48, "rev-vdW-DF2": 0.45, "RPBE": 0.47, "ωB97M-V": 0.52}, "agreement": "The slab's 4 methods with dispersion span 0.07 eV, or 15% of r²SCAN+rVV10's value.", "zero_point_term_to_add_eV": {"r²SCAN+rVV10": -0.06}}, {"quantity": "saddle's energy from the gas", "definition": "The energy of the saddle less that of the reactants apart. It's negative where the saddle lies below the gas's level.", "eV": {"r²SCAN+rVV10": -0.39, "HSE06-D3(BJ)": -0.28, "rev-vdW-DF2": -0.25, "RPBE": 0.22, "ωB97M-V": -0.22}, "agreement": "The slab's 4 methods with dispersion agree on the sign, and span 0.17 eV, or 44% of r²SCAN+rVV10's value. RPBE, without dispersion, has the opposite sign to r²SCAN+rVV10.", "zero_point_term_to_add_eV": {"r²SCAN+rVV10": 0.01}}, {"quantity": "reverse barrier", "definition": "The energy of the saddle less that of the path's end.", "eV": {"r²SCAN+rVV10": 0.64, "HSE06-D3(BJ)": 0.65, "rev-vdW-DF2": 0.58, "RPBE": 0.5, "ωB97M-V": 0.74}, "agreement": "The slab's 4 methods with dispersion span 0.16 eV, or 25% of r²SCAN+rVV10's value.", "zero_point_term_to_add_eV": {"r²SCAN+rVV10": -0.12}}, {"quantity": "largest rise", "definition": "Each method's own largest rise from one state to a later one, between the reactants and the products, among the states that it calculated. In r²SCAN+rVV10 it's from the path's end to the products apart.", "eV": {"r²SCAN+rVV10": 1.31, "HSE06-D3(BJ)": 1.12, "rev-vdW-DF2": 1.11, "RPBE": 0.66, "ωB97M-V": 1.19}, "agreement": "The slab's 4 methods with dispersion span 0.20 eV, or 15% of r²SCAN+rVV10's value.", "zero_point_term_to_add_eV": {"r²SCAN+rVV10": -0.09}}, {"quantity": "adsorption energy", "definition": "The energy of the adsorbed complex less that of the reactants apart. It's negative where the gas binds, before it reacts. Only places near the reacting sites were searched.", "eV": {"r²SCAN+rVV10": -0.85, "HSE06-D3(BJ)": -0.76, "rev-vdW-DF2": -0.71, "RPBE": -0.25, "ωB97M-V": -0.73}, "agreement": "The slab's 4 methods with dispersion agree on the sign, and span 0.14 eV, or 16% of r²SCAN+rVV10's value. RPBE, without dispersion, has the same sign as r²SCAN+rVV10.", "zero_point_term_to_add_eV": {"r²SCAN+rVV10": 0.06}}, {"quantity": "reaction energy", "definition": "The energy of the products apart less that of the reactants apart. It's negative where the step releases energy. The surface after was relaxed from this path's end, and may not be in its lowest form.", "eV": {"r²SCAN+rVV10": 0.27, "HSE06-D3(BJ)": 0.18, "rev-vdW-DF2": 0.28, "RPBE": 0.37, "ωB97M-V": 0.24}, "agreement": "The slab's 4 methods with dispersion agree on the sign, and span 0.10 eV, or 37% of r²SCAN+rVV10's value. RPBE, without dispersion, has the same sign as r²SCAN+rVV10.", "zero_point_term_to_add_eV": {"r²SCAN+rVV10": 0.04}}, {"quantity": "reaction energy before anything leaves", "definition": "The energy of the path's end less that of the reactants apart.", "eV": {"r²SCAN+rVV10": -1.03, "HSE06-D3(BJ)": -0.93, "rev-vdW-DF2": -0.83, "RPBE": -0.28, "ωB97M-V": -0.95}, "agreement": "The slab's 4 methods with dispersion agree on the sign, and span 0.20 eV, or 19% of r²SCAN+rVV10's value. RPBE, without dispersion, has the same sign as r²SCAN+rVV10.", "zero_point_term_to_add_eV": {"r²SCAN+rVV10": 0.13}}, {"quantity": "desorption energy of what leaves", "definition": "The energy of the products apart less that of the path's end. It includes the surface's relaxation afterwards, and no barrier to it was searched for.", "eV": {"r²SCAN+rVV10": 1.31, "HSE06-D3(BJ)": 1.12, "rev-vdW-DF2": 1.11, "RPBE": 0.66, "ωB97M-V": 1.19}, "agreement": "The slab's 4 methods with dispersion agree on the sign, and span 0.20 eV, or 15% of r²SCAN+rVV10's value. RPBE, without dispersion, has the same sign as r²SCAN+rVV10.", "zero_point_term_to_add_eV": {"r²SCAN+rVV10": -0.09}}], "rate_constants": {"about": "log₁₀ of rates in s⁻¹ over one saddle at one site, by harmonic transition-state theory. Each takes its method's energies, and r²SCAN+rVV10's quantum vibrations of the atoms that the zero-point terms cover, with those under 50 cm⁻¹ raised to that. The spread is that of the methods with dispersion. It isn't the whole error, since tunnelling, other paths, anharmonic motion and the other atoms' entropy are left out. None is given where a barrier is too low for the theory, or from a molecule that the method binds by under 3kT. They haven't been checked against measurements, and aren't rates of growth or etching.", "tables": [{"of": "From the gas over the saddle. It's for a free site and an ideal gas at 1 Torr, and holds while adsorbed molecules mostly desorb again. None is given where they would mostly fill the site. The products lie above this saddle, so the whole step can be far slower.", "rates": [{"celsius": 150, "log10_per_second": {"r²SCAN+rVV10": null, "HSE06-D3(BJ)": null, "rev-vdW-DF2": null, "RPBE": -0.3, "ωB97M-V": 4.8}}, {"celsius": 250, "log10_per_second": {"r²SCAN+rVV10": null, "HSE06-D3(BJ)": null, "rev-vdW-DF2": 4.7, "RPBE": 0.2, "ωB97M-V": 4.3}}, {"celsius": 350, "log10_per_second": {"r²SCAN+rVV10": null, "HSE06-D3(BJ)": 4.5, "rev-vdW-DF2": 4.3, "RPBE": 0.5, "ωB97M-V": 4.0}}]}, {"of": "From the adsorbed complex over the saddle. The molecule can desorb instead, so this doesn't rank gases by how readily they react. The products lie above this saddle, so the whole step can be far slower.", "rates": [{"celsius": 150, "log10_per_second": {"r²SCAN+rVV10": 8.1, "HSE06-D3(BJ)": 7.8, "rev-vdW-DF2": 8.1, "RPBE": 8.0, "ωB97M-V": 7.4}, "spread_in_decades": 0.7}, {"celsius": 250, "log10_per_second": {"r²SCAN+rVV10": 9.1, "HSE06-D3(BJ)": 8.8, "rev-vdW-DF2": 9.1, "RPBE": 9.0, "ωB97M-V": 8.5}, "spread_in_decades": 0.6}, {"celsius": 350, "log10_per_second": {"r²SCAN+rVV10": 9.7, "HSE06-D3(BJ)": 9.5, "rev-vdW-DF2": 9.7, "RPBE": 9.6, "ωB97M-V": 9.2}, "spread_in_decades": 0.5}]}, {"of": "Backwards from the path's end over the saddle. The molecule can desorb instead, so this doesn't rank gases by how readily they react.", "rates": [{"celsius": 150, "log10_per_second": {"r²SCAN+rVV10": 6.9, "HSE06-D3(BJ)": 6.7, "rev-vdW-DF2": 7.6, "RPBE": 8.6, "ωB97M-V": 5.8}, "spread_in_decades": 1.8}, {"celsius": 250, "log10_per_second": {"r²SCAN+rVV10": 8.1, "HSE06-D3(BJ)": 8.0, "rev-vdW-DF2": 8.8, "RPBE": 9.5, "ωB97M-V": 7.2}, "spread_in_decades": 1.6}, {"celsius": 350, "log10_per_second": {"r²SCAN+rVV10": 9.0, "HSE06-D3(BJ)": 8.9, "rev-vdW-DF2": 9.5, "RPBE": 10.2, "ωB97M-V": 8.3}, "spread_in_decades": 1.2}]}]}, "notes": ["The potential also found a route to the products apart with no saddle, whose top it puts at +0.2 eV, so the gas may be able to leave without crossing this one."], "states": {"about": "All of these are r²SCAN+rVV10's, unless a key names another method. An atom's number is its place in the cell, and a bonded neighbour is any atom within about 1.3 times the sum of the covalent radii, which at a saddle can be a mere contact. Energies count from the surface before the step, with any arriving gas far away. An imaginary wavenumber is from DFT's curvature along a direction that the optimiser's model gave, so its size is a lower limit. Stiff vibrations are the harmonic ones above 1300 cm⁻¹, of the atoms around the reacting bonds alone. A slab's gap and edges are those of the whole thin slab at its k-points, surface states and underside included, so they aren't the material's own. Where a molecule has no bound empty level, its LUMO is a state of its box. The dipole is the whole cell's, and is positive where its positive end is on top.", "in_order": [{"state": "the surface before the step", "is": "a minimum", "lengths_Å": {"F117–Al32": 1.64}, "bonded_neighbours_Å": {"Al32": "F117 1.64, F90 1.76, F87 1.79, F86 1.81, F102 1.83", "F117": "Al32 1.64"}, "bader_charges_e": {"Al32": 2.65, "F117": -0.86}, "gap_eV": {"r²SCAN+rVV10": 7.12, "HSE06-D3(BJ)": 8.54}, "band_edges_from_the_vacuum_eV": {"r²SCAN+rVV10": {"highest_filled": -10.54, "lowest_empty": -3.43}, "HSE06-D3(BJ)": {"highest_filled": -11.74, "lowest_empty": -3.2}}, "dipole_e_Å": 0.0}, {"state": "the arriving gas", "is": "a molecule of HCl", "lengths_Å": {"H129–Cl130": 1.28}, "stiff_vibrations_per_cm": [2969], "bonded_neighbours_Å": {"H129": "Cl130 1.28", "Cl130": "H129 1.28"}, "bader_charges_e": {"H129": 0.29, "Cl130": -0.29}, "homo_lumo_gap_eV": {"r²SCAN+rVV10": 7.77, "HSE06-D3(BJ)": 8.29}}, {"state": "the adsorbed complex", "is": "a minimum off the path, the lowest that was found with the gas whole, which may lie at another site", "energy_eV": -0.85, "lengths_Å": {"H129–Cl130": 1.34, "Cl130–Al32": 2.41, "H129–F120": 1.52}, "stiff_vibrations_per_cm": [2196], "bonded_neighbours_Å": {"Al32": "F117 1.67, F86 1.81, F90 1.82, F87 1.86, F102 1.86, Cl130 2.41", "F120": "Al24 1.69", "H129": "Cl130 1.34", "Cl130": "H129 1.34, Al32 2.41"}, "bader_charges_e": {"Al32": 2.63, "F120": -0.83, "H129": 0.47, "Cl130": -0.46, "sum over the atoms from the gas": 0.01}, "gap_eV": {"r²SCAN+rVV10": 6.6, "HSE06-D3(BJ)": 7.69}, "dipole_e_Å": 0.35}, {"state": "the path's start", "is": "a minimum", "energy_eV": -0.65, "lengths_Å": {"Cl130–Al32": 2.44, "H129–F117": 2.78, "H129–Cl130": 1.35, "F117–Al32": 1.66}}, {"state": "the saddle", "is": "a saddle", "energy_eV": -0.39, "lengths_Å": {"Cl130–Al32": 2.42, "H129–F117": 1.35, "H129–Cl130": 1.44, "F117–Al32": 1.74}, "angles_deg": {"H129–Cl130–Al32": 60, "F117–Al32–Cl130": 76, "Cl130–H129–F117": 140, "Al32–F117–H129": 85}, "imaginary_wavenumber_per_cm": 324, "stiff_vibrations_per_cm": [1592], "bonded_neighbours_Å": {"Al32": "F117 1.74, F87 1.79, F86 1.81, F90 1.81, F102 1.83, Cl130 2.42", "F117": "Al32 1.74", "H129": "Cl130 1.44", "Cl130": "H129 1.44, Al32 2.42"}, "bader_charges_e": {"Al32": 2.64, "F117": -0.8, "H129": 0.53, "Cl130": -0.56}, "gap_eV": {"r²SCAN+rVV10": 6.51, "HSE06-D3(BJ)": 7.5}, "dipole_e_Å": 0.16}, {"state": "the path's end", "is": "a minimum", "energy_eV": -1.03, "lengths_Å": {"Cl130–Al32": 2.18, "H129–F117": 1.01, "H129–Cl130": 3.02, "F117–Al32": 1.88}, "stiff_vibrations_per_cm": [2555], "bonded_neighbours_Å": {"Al32": "F86 1.80, F90 1.82, F87 1.86, F102 1.87, F117 1.88, Cl130 2.18", "F117": "H129 1.01, Al32 1.88", "H129": "F117 1.01", "Cl130": "Al32 2.18"}, "bader_charges_e": {"Al32": 2.63, "F117": -0.8, "H129": 0.76, "Cl130": -0.81}, "gap_eV": {"r²SCAN+rVV10": 5.64, "HSE06-D3(BJ)": 6.55}, "dipole_e_Å": 0.26}, {"state": "the surface after the step", "is": "a minimum", "lengths_Å": {"Cl130–Al32": 2.1}, "bonded_neighbours_Å": {"Al32": "F90 1.76, F87 1.80, F86 1.81, F102 1.83, Cl130 2.10", "Cl130": "Al32 2.10"}, "bader_charges_e": {"Al32": 2.61, "Cl130": -0.8}, "gap_eV": {"r²SCAN+rVV10": 5.8, "HSE06-D3(BJ)": 6.73}, "band_edges_from_the_vacuum_eV": {"r²SCAN+rVV10": {"highest_filled": -9.16, "lowest_empty": -3.35}, "HSE06-D3(BJ)": {"highest_filled": -9.85, "lowest_empty": -3.12}}, "dipole_e_Å": 0.06}, {"state": "the leaving gas", "is": "a molecule of HF", "lengths_Å": {"H129–F117": 0.92}, "stiff_vibrations_per_cm": [4093], "bonded_neighbours_Å": {"F117": "H129 0.92", "H129": "F117 0.92"}, "bader_charges_e": {"F117": -0.72, "H129": 0.72}, "homo_lumo_gap_eV": {"r²SCAN+rVV10": 9.74, "HSE06-D3(BJ)": 10.74}}]}, "structures": {"about": "Positions in Å of the reacting groups and the atoms that hold them, with the vacuum along +z. The minima and saddles are r²SCAN+rVV10's. The slab is periodic in its plane, so two bonded atoms may be printed a cell apart.", "the path's start": "Al32 2.05 5.74 14.57; F86 1.27 7.34 14.91; F87 0.72 5.29 13.43; F90 2.83 6.63 13.12; F102 3.09 4.31 13.95; F117 1.45 4.85 15.83; H129 4.20 5.06 16.18; Cl130 3.93 6.37 15.99", "the saddle": "Al32 2.10 5.78 14.49; F86 1.26 7.34 14.86; F87 0.71 5.22 13.51; F90 2.80 6.65 13.05; F102 3.07 4.34 13.93; F117 1.59 5.05 15.98; H129 2.76 5.52 16.46; Cl130 3.88 6.32 16.04", "the path's end": "Al32 2.25 5.83 14.48; F86 1.25 7.27 14.90; F87 0.78 5.25 13.50; F90 2.77 6.69 12.96; F102 3.06 4.30 13.79; F117 1.55 4.72 15.82; H129 2.14 3.92 15.96; Cl130 4.01 6.28 15.68"}, "run_times": ["search for a molecule's low forms with the learned potential OrbMol-v2, 2 runs (2 atoms): 9 to 16 s each on 8 vCPUs (AMD EPYC).", "search for the step's paths with the learned potential PET-MAD and D3(BJ) (130 atoms): 6,950 s on 16 vCPUs (AMD EPYC).", "r²SCAN+rVV10 relaxation, with the learned potential PET-MAD choosing the steps, 9 runs (128 to 130 atoms): 45 to 171 s each on 16 vCPUs (AMD EPYC, Intel Xeon).", "r²SCAN+rVV10 single point, with a search for lower electronic states, 12 runs (128 to 130 atoms): 41 to 118 s each on 16 vCPUs (AMD EPYC, AMD EPYC 9755, Intel Xeon).", "r²SCAN+rVV10 relaxation of a molecule in the DFT code, with the learned potential PET-MAD choosing the steps, 3 runs (2 atoms): 9 to 22 s each on 8 vCPUs (AMD EPYC, Intel Xeon).", "r²SCAN+rVV10 single point of a molecule in the DFT code, with a search for lower electronic states, 5 runs (2 atoms): 14 to 37 s each on 8 vCPUs (AMD EPYC, Intel Xeon).", "r²SCAN+rVV10 search for saddles and their ends in the DFT code, with the learned potential PET-MAD choosing the steps (130 atoms): 457 s on 16 vCPUs (AMD EPYC).", "rev-vdW-DF2 single point of a molecule in the DFT code, with a search for lower electronic states, 4 runs (2 atoms): 14 to 21 s each on 8 vCPUs (AMD EPYC).", "RPBE single point of a molecule in the DFT code, with a search for lower electronic states, 4 runs (2 atoms): 8 to 9 s each on 8 vCPUs (AMD EPYC).", "HSE06-D3(BJ) single point of a molecule in the DFT code, with a search for lower electronic states, 4 runs (2 atoms): 13 to 19 s each on 8 vCPUs (AMD EPYC).", "ωB97M-V single point of a molecule in the DFT code, with a search for lower electronic states, 4 runs (2 atoms): 36 to 66 s each on 8 vCPUs (AMD EPYC).", "rev-vdW-DF2 single point, with a search for lower electronic states, 3 runs (128 atoms): 53 to 190 s each on 16 vCPUs (Intel Xeon).", "RPBE single point, with a search for lower electronic states, 3 runs (128 atoms): 28 to 78 s each on 16 vCPUs (AMD EPYC, Intel Xeon).", "HSE06-D3(BJ) single point, with a search for lower electronic states (128 atoms): 183 s on 16 vCPUs (AMD EPYC).", "ωB97M-V single point, with a search for lower electronic states (128 atoms): 1,145 s on 16 vCPUs (Intel Xeon).", "rev-vdW-DF2 single points on 4 structures in the DFT code, with a search for lower electronic states (130 atoms): 152 s on 16 vCPUs (Intel Xeon).", "RPBE single points on 4 structures in the DFT code, with a search for lower electronic states (130 atoms): 78 s on 16 vCPUs (AMD EPYC).", "HSE06-D3(BJ) single points on 4 structures in the DFT code, with a search for lower electronic states (130 atoms): 764 s on 16 vCPUs (Intel Xeon).", "ωB97M-V single points on 4 structures in the DFT code, with a search for lower electronic states (130 atoms): 2,612 s on 16 vCPUs (Intel Xeon).", "r²SCAN+rVV10 force constants by finite differences in the DFT code, 5 runs (128 to 130 atoms): 257 to 820 s each on 16 vCPUs (AMD EPYC, Intel Xeon).", "r²SCAN+rVV10 force constants by finite differences in the DFT code, 2 runs (2 atoms): 25 to 41 s each on 8 vCPUs (AMD EPYC).", "search for bound states with the learned potential PET-MAD and D3(BJ) (130 atoms): 258 s on 16 vCPUs (Intel Xeon).", "HSE06-D3(BJ) single point, with a search for lower electronic states, 2 runs (128 atoms): 11 to 12 s each on one H200.", "ωB97M-V single point, with a search for lower electronic states, 2 runs (128 atoms): 24 to 25 s each on one H200.", "search for low forms with the learned potential PET-MAD and D3(BJ) (128 atoms): 925 s on 16 vCPUs (AMD EPYC).", "r²SCAN+rVV10 relaxation of a molecule in the DFT code, with the learned potential OrbMol-v2 choosing the steps, 2 runs (2 atoms): 12 to 13 s each on 16 vCPUs (AMD EPYC)."]}